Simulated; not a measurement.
{"formula": "Sc3S4", "space_group": "C2/m", "property": "surface energy and work function", "of": {"face": "(0 0 1)", "termination": "S, with Sc at 0.67 Å beneath it as cut"}, "method": {"name": "r²SCAN on a slab", "program": "dft", "known_error": "In our r²SCAN tests, work functions were 0.2 eV too low on average and up to 0.7 (37 faces of 16 crystals), and five elements' mean surface energies within 21% of measurement; compounds' are untested."}, "notes": ["The surface stress is rough: in our test on one face of a metal, it went from 0.8 to 1.9 N/m with the mesh and the thickness.", "The cut breaks 8.9 Sc–S (2.54 Å) bonds per nm², for the two new faces together.", "The slab is bare and stoichiometric. A learned potential (PET-OMat) chose its cut and starting positions, from which r²SCAN relaxed it. A reconstruction may have been missed, and no other thickness was tried."], "values": {"surface_energy_J_per_m2": 0.57, "work_function_eV": 4.12, "tensile_surface_stress_averaged_over_directions_N_per_m": 0.2, "outer_atoms_move_out_from_slab_middle_A": {"S": -0.02}}, "structure": {"cell": {"a": 12.216, "b": 3.68, "c": 6.402, "beta": 101.36}, "sites": [["Sc", "2a", 0, 0, 0], ["Sc", "4i", 0.245, 0, 0.742], ["S", "4i", 0.1302, 0, 0.3652], ["S", "4i", 0.3754, 0, 0.1214]], "relaxed_in": "r²SCAN", "starting_structure": "a guess, made by putting other elements into another crystal's structure, and relaxing or resizing it with learned potentials", "slab": {"atoms": 14, "thickness_A": 12.6, "surface_cell": {"a": 3.68, "b": 6.38, "gamma": 73.2}}}, "ground_state": {"method": "r²SCAN", "program": "dft", "energy_above_hull_meV_per_atom": 0, "magnetic_order": "none"}, "run_times": {"this_property": ["The learned potential PET-OMat, first guess at the structure, which DFT may not use (7 atoms): 7 s on 4 vCPUs (AMD EPYC).", "The learned potential PET-OMat, screening and relaxations of candidate slabs, 3 runs (at most 112 atoms): from 28 s (1 face) to 2.8 min (15 faces) on 16 vCPUs (AMD EPYC), summing to 3.8 min.", "r²SCAN relaxation in a fixed cell, 3 runs (cell with vacuum): from 11 s (14 atoms, 60 k-points, 4 steps) to 51 s (42 atoms, 25 k-points, 4 steps) on 16 vCPUs, summing to 92 s.", "r²SCAN single point, 6 runs: from 14 s (14 atoms, 135 k-points, cell with vacuum) to 60 s (28 atoms, 90 k-points, cell with vacuum) on 16 vCPUs, summing to 3.5 min.", "Together these used 2.4 vCPU-hours.", "These runs were for 3 cuts of its faces together."]}}